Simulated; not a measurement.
{"formula": "MnSc2VO6", "space_group": "P1", "property": "phonon spectrum", "method": {"name": "harmonic phonons by finite displacements in r²SCAN+U", "program": "The DFT code for the forces and phonopy 4.13 for the interpolation, with our own scripts for the force constants and sums", "known_error": "In our tests of r²SCAN on magnetic insulators, mostly with a U, the highest optical frequency at Γ, without any longitudinal shift, was typically 1% from the measured one and at worst 35% (17 crystals), and the entropy, which lacks the spins' part, up to 22% too low (4)."}, "notes": ["The force constants are from frozen waves at 8 distinct wavevectors, on a superlattice that is at least 10 Å across.", "The LO–TO splitting is from Born charges and ε∞ found by perturbation theory with PBEsol+U, on the crystal as relaxed in PBEsol+U, with a U of 3.9 eV on Mn and 2.4 eV on V, so the longitudinal modes and the highest frequency are less sure than the rest.", "The optical frequencies at Γ are without the shift of the longitudinal modes.", "The sums over the modes are given whether or not the crystal survives to each temperature, and leave out anharmonicity, thermal expansion and the spins' part.", "An instability between the calculated wavevectors could be missed, as could a weak one to a uniform strain.", "The Debye temperature is that of a Debye spectrum with the same mean frequency, and can lie far from the usual one, which rests on the sound waves.", "The dispersion's lines are in the reciprocal axes of the conventional cell, and run from Γ up to the wave that doubles the primitive cell. A point with * is interpolated, which is least sure for the lowest branches, and can make a real mode imaginary. At ζ = 0 the longitudinal modes have their shift for that direction.", "Wavevectors q are in the reciprocal axes of the conventional cell.", "The remaining notes are on the crystal's structure and ground state.", "In our tests on oxides, the gap in r²SCAN with a U missed measured ones by 0.5 eV on average, and was about as often too wide as too narrow.", "r²SCAN+U can choose the wrong magnetic order, or give one to a crystal that really has none."], "structure": {"cell": {"a": 5.204, "b": 5.241, "c": 5.567, "alpha": 61.95, "beta": 62.65, "gamma": 60.47}, "sites": [["Mn", "1a", 0, 0, 0], ["Sc", "1a", 0.2139, 0.2097, 0.3533], ["Sc", "1a", 0.7119, 0.7239, 0.8461], ["V", "1a", 0.5074, 0.5161, 0.4639], ["O", "1a", 0.1297, 0.788, 0.6538], ["O", "1a", 0.3194, 0.6021, 0.1805], ["O", "1a", 0.4046, 0.1402, 0.659], ["O", "1a", 0.5982, 0.9034, 0.1695], ["O", "1a", 0.7659, 0.4277, 0.6476], ["O", "1a", 0.8923, 0.3235, 0.1731]], "relaxed_in": "r²SCAN+U (U = 1.7 eV on Mn and 1 eV on V)", "starting_structure": "a calculated one from the Alexandria database"}, "values": {"has_imaginary_modes": false, "highest_frequency_cm-1": 732, "optical_frequencies_at_gamma_cm-1": [158, 201, 214, 229, 244, 253, 270, 276, 287, 306, 322, 351, 353, 372, 393, 408, 420, 426, 438, 452, 477, 508, 523, 553, 563, 625, 657], "highest_longitudinal_frequency_at_gamma_cm-1": 732, "frequencies_at_zone_boundary_cm-1": {"q = (1/2, 0, 0)": [111, 123, 135, 144, 168, 191, 214, 229, 264, 271, 290, 304, 305, 318, 344, 361, 372, 395, 408, 414, 426, 443, 462, 496, 509, 527, 589, 616, 667, 703], "q = (1/2, 1/2, 1/2)": [111, 126, 137, 140, 157, 183, 222, 252, 253, 271, 285, 304, 316, 330, 339, 355, 366, 394, 404, 420, 436, 446, 468, 478, 509, 542, 589, 615, 656, 710], "q = (1/2, 1/2, 0)": [114, 132, 143, 164, 176, 193, 210, 230, 235, 258, 263, 293, 308, 334, 348, 368, 372, 389, 406, 423, 448, 465, 477, 497, 521, 531, 576, 628, 652, 673], "q = (0, 1/2, 1/2)": [118, 132, 146, 158, 175, 190, 214, 225, 240, 247, 274, 286, 315, 327, 350, 360, 376, 391, 410, 426, 447, 460, 481, 493, 522, 539, 584, 607, 637, 684], "q = (0, 1/2, 0)": [119, 122, 133, 139, 168, 189, 225, 242, 252, 270, 280, 300, 311, 325, 342, 359, 369, 394, 402, 421, 433, 448, 468, 504, 519, 535, 599, 639, 648, 664], "q = (0, 0, 1/2)": [122, 127, 141, 152, 154, 194, 221, 242, 252, 279, 286, 291, 329, 341, 357, 359, 368, 383, 389, 413, 436, 453, 483, 509, 539, 542, 547, 603, 648, 703], "q = (1/2, 0, 1/2)": [125, 142, 142, 158, 171, 189, 213, 228, 239, 248, 282, 284, 320, 330, 353, 364, 372, 387, 412, 423, 439, 456, 488, 500, 516, 544, 566, 620, 635, 699]}, "dispersion_cm-1": {"(ζ, 0, 0)": {"ζ = 0": [0, 0, 0, 158, 202, 217, 229, 244, 253, 271, 276, 295, 306, 345, 353, 362, 379, 394, 408, 423, 438, 452, 467, 495, 517, 553, 563, 624, 654, 708], "ζ = 1/4*": [68, 78, 145, 150, 186, 195, 219, 229, 242, 269, 287, 297, 313, 332, 345, 367, 382, 392, 406, 420, 433, 443, 465, 498, 509, 541, 575, 624, 661, 705], "ζ = 1/2": [111, 123, 135, 144, 168, 191, 214, 229, 264, 271, 290, 304, 305, 318, 344, 361, 372, 395, 408, 414, 426, 443, 462, 496, 509, 527, 589, 616, 667, 703]}, "(0, ζ, 0)": {"ζ = 0": [0, 0, 0, 158, 207, 215, 229, 245, 255, 276, 276, 290, 318, 326, 353, 357, 376, 396, 418, 426, 431, 452, 477, 506, 523, 552, 563, 624, 648, 678], "ζ = 1/4*": [72, 78, 141, 151, 183, 194, 214, 227, 259, 273, 281, 291, 318, 330, 352, 363, 371, 387, 408, 422, 433, 450, 473, 501, 527, 540, 581, 634, 649, 673], "ζ = 1/2": [119, 122, 133, 139, 168, 189, 225, 242, 252, 270, 280, 300, 311, 325, 342, 359, 369, 394, 402, 421, 433, 448, 468, 504, 519, 535, 599, 639, 648, 664]}, "(0, 0, ζ)": {"ζ = 0": [0, 0, 0, 161, 202, 216, 233, 244, 253, 274, 284, 304, 321, 342, 351, 359, 385, 396, 410, 420, 427, 449, 465, 499, 520, 553, 563, 604, 649, 692], "ζ = 1/4*": [73, 74, 129, 162, 177, 194, 223, 237, 260, 279, 286, 313, 321, 334, 346, 369, 373, 387, 402, 408, 436, 452, 475, 504, 528, 545, 560, 602, 649, 698], "ζ = 1/2": [122, 127, 141, 152, 154, 194, 221, 242, 252, 279, 286, 291, 329, 341, 357, 359, 368, 383, 389, 413, 436, 453, 483, 509, 539, 542, 547, 603, 648, 703]}}, "density_of_states": {"bin_width_cm-1": 40, "percent_of_modes": [0, 1, 3, 8, 7, 7, 8, 8, 9, 9, 8, 8, 6, 4, 3, 4, 4, 3, 0]}, "mean_frequency_cm-1": 361, "mean_frequency_by_element_cm-1": {"Mn": 197, "Sc": 276, "V": 310, "O": 424}, "debye_temperature_of_the_mean_frequency_K": 692, "widest_gap_cm-1": 0, "zero_point_energy_meV_per_atom": 67.0, "vibrational_free_energy_meV_per_atom": {"50 K": 67, "100 K": 66, "200 K": 59, "298 K": 45, "600 K": -35, "1000 K": -197}, "vibrational_entropy_J_per_K_mol_atoms": {"50 K": 0.6, "100 K": 3.2, "200 K": 10.5, "298 K": 17.4, "600 K": 32.4, "1000 K": 44.6}, "isochoric_heat_capacity_J_per_K_mol_atoms": {"50 K": 1.7, "100 K": 6.5, "200 K": 14.9, "298 K": 19.1, "600 K": 23.2, "1000 K": 24.3}, "isochoric_specific_heat_at_298_K_J_per_g_K": 0.656, "mean_on_site_force_constant_N_per_m": {"Mn": 154, "Sc": 242, "V": 359, "O": 190}, "rms_displacement_along_one_axis_at_298_K_Å": {"Mn": 0.077, "Sc": 0.068, "V": 0.063, "O": 0.076}, "rms_displacement_along_one_axis_at_0_K_Å": {"Mn": 0.043, "Sc": 0.041, "V": 0.038, "O": 0.055}, "rms_displacement_by_axis_at_298_K_Å": {"Mn": {"a": 0.072, "b": 0.073, "c": 0.082}, "Sc": {"a": 0.066, "b": 0.067, "c": 0.069}, "V": {"a": 0.064, "b": 0.062, "c": 0.064}, "O": {"a": 0.073, "b": 0.075, "c": 0.078}}}, "ground_state": {"method": "r²SCAN+U", "program": "dft", "energy_above_hull_meV_per_atom": 46, "magnetic_order": "antiferromagnetic"}, "notes_on_the_results": {"notes": ["The zone's boundary is listed only where a wave doubles the cell. The softest mode there has 33% of its kinetic energy on Sc, 27% on Mn, 22% on O and 18% on V.", "The spectrum has no gap wider than 6 cm⁻¹.", "The forces are those of its calculated antiferromagnetic order at 0 K."]}, "run_times": {"this_property": ["r²SCAN+U single point, 280 runs (spin-polarised): from 14 s (20 atoms, 108 k-points) to 58 s (40 atoms, 54 k-points) on 16 vCPUs (AMD EPYC), summing to 3.1 h.", "PBEsol+U single point, 4 runs (20 atoms, spin-polarised): from 11 s (24 k-points, light settings) to 24 s (48 k-points) on 4 vCPUs (AMD EPYC), summing to 76 s.", "PBEsol+U single point (20 atoms, 168 k-points, spin-polarised): 26 s on 16 vCPUs (AMD EPYC).", "PBEsol+U search for the lowest filling of the orbitals, 2 runs (20 atoms, 12 k-points, spin-polarised, light settings): 9 to 40 s each on 4 vCPUs (AMD EPYC).", "PBEsol+U relaxation (20 atoms, 48 k-points, spin-polarised, 7 steps): 19 s on 16 vCPUs (AMD EPYC).", "PBEsol+U single point with band energies, 3 runs (20 atoms, 168 k-points, spin-polarised): from 21 s (bands at 15 k-points) to 41 s (bands at 156 k-points) on 16 vCPUs (AMD EPYC), summing to 92 s.", "PBEsol+U DFPT permittivity and Born charges with their ground state (20 atoms, 96 k-points, further k-points of its own for the field's response, spin-polarised): 84 s on 16 vCPUs (AMD EPYC).", "phonopy, phonon spectrum and thermal properties from given force constants (10 atoms): 6 s on 4 vCPUs (AMD EPYC).", "phonopy, phonon density of states from given force constants (10 atoms): 3 s on 4 vCPUs (AMD EPYC).", "phonopy, phonon dispersion from given force constants (10 atoms): 2 s on 4 vCPUs (AMD EPYC).", "Together these used 50 vCPU-hours."]}}